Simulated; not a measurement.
{"formula": "Tm2CdS4", "space_group": "Fd-3m", "property": "the f ion's valence, multiplet and levels, and the gap that they leave", "method": {"name": "the Hubbard-I limit, starting from the crystal as relaxed in r²SCAN", "program": "Elk 10.2.4; Quantum ESPRESSO 7.5 for the free ion's tabulated level and orbital", "run_in": "PBEsol", "as_run": ["Hubbard-I limit, from all-electron PBEsol without spin in Elk, with Tm's 4f electrons held in its core. The model omits their mixing with the bands, and their crystal field. The count is changed on every Tm at once, so a dilute one's levels may differ."], "by_quantity": ["effective moment of the f ion: the free ion's multiplets, at 300 K", "position of the lowest empty 4f level, valence of the f ion: Hubbard-I limit"], "in_general": "All-electron PBEsol holds the f electrons in the core. Half an electron more or fewer gives the energy to gain or lose one. The free ion's multiplets are added, scaled to the lanthanides' measured spectra and ionisation energies (NIST). Mixing, crystal field and relaxation are left out. The loss energy is within 0.4 eV of EuO's and Ce₂O₃'s measured gaps, the gain energy 1 eV under Eu₂O₃'s (arXiv:1203.6771, cond-mat/0503667). Elk gives the crystal's levels, Quantum ESPRESSO the free ion's level and orbital, and TRIQS its multiplets. Our own scripts integrate the orbital's repulsion, add these up and choose the valence.", "caveats": ["PBEsol puts the filled bands too high.", "The f level, and any gap that it sets, moves by about 0.3 eV with the size of the sphere in which the f electrons are held.", "Our PAW files hold the 4f electrons of Tm in the core, as those of a trivalent ion, so its 4f moments and levels are left out unless a method treats that shell by name."]}, "notes": ["Hubbard-I limit, from all-electron PBEsol without spin in Elk, with Tm's 4f electrons held in its core. The model omits their mixing with the bands, and their crystal field. The count is changed on every Tm at once, so a dilute one's levels may differ."], "structure": {"origin_choice": 2, "cell": {"a": 11.113}, "sites": [["Tm", "16c", 0, 0, 0], ["Cd", "8b", 0.375, 0.375, 0.375], ["S", "32e", 0.2422, 0.2422, 0.2422]], "relaxed_in": "r²SCAN", "starting_structure": "a calculated one from the Materials Project"}, "values": {"f_ion's_valence_in_the_Hubbard-I_limit": 3, "energy_to_lift_an_f_electron_into_the_empty_bands_in_the_Hubbard-I_limit_in_eV": 5.8, "energy_to_bring_an_electron_from_the_filled_bands_into_the_f_shell_in_the_Hubbard-I_limit_in_eV": 3.5, "gap_in_the_Hubbard-I_limit_where_it_is_zero_or_a_4f_level_sets_it_in_eV": null, "PBEsol_gap_of_the_bands_other_than_f_at_the_valence_in_the_Hubbard-I_limit_in_eV": 1.0, "free_f_ion's_effective_moment_at_300_K_in_μB": 7.6}, "notes_on_the_results": {"notes": ["Tm is trivalent here, with twelve 4f electrons. For each Tm, it would cost 5.8 eV to lift one into the empty bands and 3.5 eV to bring one in from the filled bands.", "With trivalent Tm, the other bands have a gap of 1.0 eV, which PBEsol usually makes 1 to 2 eV too small. PBEsol puts the filled bands too high. With Eu³⁺ filling the cells of 15 hosts, the cost of gaining an electron came out 0.2 to 2 eV under the peak of its charge-transfer absorption in them (Dorenbos, J. Mater. Chem. C 11, 8129, 2023), and least so beside Ti, V or S. The 4f levels lie outside that gap, though they may lie just inside the true one.", "Before rounding, the two costs add up to 9.3 eV. Of that, 1.0 eV is the bands' gap, and −0.9 eV comes from Hund's rules and spin–orbit coupling. The other 9.3 eV is mostly the screened repulsion U between evenly spread 4f electrons, and partly the Fermi level's shift as the other bands fill or empty.", "The free ion's ground multiplet is ³H6, with g = 1.17 and a saturated moment of 7.0 μB, and the next lies 639 meV higher. Its effective moment at 300 K is 7.6 μB.", "Leaving the ion in an excited multiplet gives further strong peaks, which cost up to 5.5 eV more in photoemission."]}, "run_times": {"this_calculation": ["Elk, PBEsol all-electron ground state with f electrons in the core, 3 runs (14 atoms): 1.7 to 6.6 min each on 16 vCPUs, summing to 10 min."]}}